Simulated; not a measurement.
{"formula": "Ca2MnTa2O8", "space_group": "C2/c", "property": "Bader charges", "method": {"name": "r²SCAN+U (U = 1.7 eV on Mn), with Bader's analysis of the density", "program": "our DFT code", "known_error": "In our tests on over 100 crystals, our DFT code's and VASP's mean charges of an element differed by 0.01 e in the median, and by about 0.3 e at most, in perchlorates, where our DFT code's match a calculation with all the electrons."}, "notes": ["Sites are numbered by element in the order of the structure's list, and are given only where an element's atoms differ by 0.05 e or more.", "A Bader charge is not an oxidation state: in a salt it's usually smaller, and in an alloy it also counts how the atoms share the space.", "Our own script averages the atoms' charges, and gives any maximum of the density on a bond between two like atoms of a non-metal or metalloid to those atoms.", "The values leave out spin–orbit coupling.", "The remaining notes are on the crystal's structure and ground state.", "In our tests on oxides of divalent Mn or Ni, the gap in r²SCAN with a U was mostly too narrow, by up to 1.8 eV.", "r²SCAN+U can choose the wrong magnetic order, or give one to a crystal that really has none."], "structure": {"cell": {"a": 18.979, "b": 6.353, "c": 5.442, "beta": 91.67}, "sites": [["Ca", "8f", 0.2093, 0.1742, 0.2446], ["Mn", "4e", 0, 0.1422, 0.25], ["Ta", "8f", 0.1136, 0.3528, 0.7529], ["O", "8f", 0.0586, 0.1519, 0.5898], ["O", "8f", 0.0717, 0.3785, 0.0847], ["O", "8f", 0.1829, 0.438, 0.4954], ["O", "8f", 0.1856, 0.155, 0.8429]], "relaxed_in": "r²SCAN+U (U = 1.7 eV on Mn)", "starting_structure": "a calculated one from the Materials Project"}, "values": {"mean_charges_e": {"Ca": 1.58, "Mn": 1.59, "Ta": 2.95, "O": -1.33}, "charges_of_unlike_sites_e": {"O1": -1.28, "O2": -1.33, "O3": -1.39, "O4": -1.34}, "mean_basin_volumes_Å3": {"Ca": 11.6, "Mn": 10.6, "Ta": 9.6, "O": 13.9}}, "ground_state": {"method": "r²SCAN+U", "program": "our DFT code", "energy_above_hull_meV_per_atom": 78, "magnetic_order": "antiferromagnetic"}, "run_times": {"this_property": ["Our DFT code, r²SCAN+U single point with Bader charges (52 atoms, 60 k-points, spin-polarised): 88 s on 16 vCPUs (AMD EPYC)."]}}